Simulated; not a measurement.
{"formula": "Rb2KHg3F12", "space_group": "P-1", "property": "orbital make-up of the electronic states", "method": {"name": "r²SCAN, with Löwdin's projections of the states", "program": "our DFT code", "known_error": "In our tests on 61 crystals, our DFT code and VASP agreed within 0.05 eV on a centre and 1 point on a share nine times in ten, but another choice of orbitals often changes a share by 10 to 60% of itself, and typically moves a centre by 0.1 eV, or by 0.3 for an early metal's d and 0.7 for a metal's p."}, "notes": ["Our DFT code projects the states on free atoms' orbitals, made orthogonal by Löwdin's method, and our own script averages over energy, so counts and shares are approximate.", "A shell's centre is the mean energy of the middle 80% of its filled states, over all its element's atoms, and its marks are the means around their 10% and 90% points. Its count includes its share of the bonds, so a formally empty shell has one too.", "What a shell has below the lowest energy that is counted, as in the 2s bands of N, O and F, is left out, so its count can be short.", "The shares of the highest filled and the lowest empty state are means over any states that are degenerate with them. Those within 0.3 eV can differ, since a flatter band nearby can outweigh that state.", "The rest of the states lies in shells that aren't named, such as most elements' outer s, or in no orbital, as between the atoms. Most metals' empty p shells aren't projected on, so their neighbours' counts and shares take in part of that weight.", "These states are calculated without spin–orbit coupling, which would split Hg 5d and Rb 4p.", "The remaining notes are on the crystal's structure and ground state.", "r²SCAN can choose the wrong magnetic order, or give one to a crystal that really has none."], "caution": "The crystal's structure or ground state is in some doubt; see the notes after the results.", "values": {"filled_shells": {"Rb 4p": {"electrons_per_atom": 6.0, "centre_eV": -7.85, "lower_mark_eV": -8.0, "upper_mark_eV": -7.6}, "K 3p": {"electrons_per_atom": 6.0, "centre_eV": -10.68, "lower_mark_eV": -10.7, "upper_mark_eV": -10.6}, "Hg 5d": {"electrons_per_atom": 9.5, "centre_eV": -5.48, "lower_mark_eV": -6.7, "upper_mark_eV": -2.1}, "F 2p": {"electrons_per_atom": 5.6, "centre_eV": -2.57, "lower_mark_eV": -5.3, "upper_mark_eV": -1.5}}, "shares_within_0.3_eV_of_the_valence_band_top_percent": {"F 2p": 67, "Hg 5d": 31, "the rest": 2}, "shares_within_0.3_eV_of_the_conduction_band_bottom_percent": {"F 2p": 63, "Hg 5d": 34, "the rest": 3}, "shares_of_the_highest_filled_state_percent": {"F 2p": 67, "Hg 5d": 31, "the rest": 2}, "shares_of_the_lowest_empty_state_percent": {"F 2p": 63, "Hg 5d": 34, "the rest": 3}, "other_spins_edge_below_the_valence_band_top_eV": 0.26, "other_spins_edge_above_the_conduction_band_bottom_eV": 0.47, "top_and_bottom_have_opposite_spins": true}, "structure": {"cell": {"a": 7.449, "b": 7.688, "c": 7.901, "alpha": 62.97, "beta": 88.39, "gamma": 61.37}, "sites": [["Rb", "2i", 0.3857, 0.2922, 0.5547], ["K", "1a", 0, 0, 0], ["Hg", "1b", 0, 0, 0.5], ["Hg", "1c", 0, 0.5, 0], ["Hg", "1e", 0.5, 0.5, 0], ["F", "2i", 0.073, 0.3627, 0.8223], ["F", "2i", 0.1076, 0.724, 0.8524], ["F", "2i", 0.1636, 0.7748, 0.4012], ["F", "2i", 0.2481, 0.0465, 0.4947], ["F", "2i", 0.3913, 0.2843, 0.1586], ["F", "2i", 0.415, 0.6388, 0.1777]], "relaxed_in": "r²SCAN", "starting_structure": "a calculated one from the Alexandria database"}, "ground_state": {"method": "r²SCAN", "program": "our DFT code", "energy_above_hull_meV_per_atom": 22, "magnetic_order": "ferrimagnetic", "kind_of_order_is_decided_in_this_method": false}, "notes_on_the_results": {"notes": ["Energies are from the valence-band top, and states are counted down to −12 eV, or −17 for Rb 4p, K 3p and Hg 5d. A shell may have gaps between its marks, so its centre is a mean and needn't be a level. Weight in a distant band can pull a mark far out, and the centre too.", "The highest energy at which Rb 4p holds most of the states is −7.68 eV, and the next band begins 0.10 eV above that. The highest energy at which K 3p holds most of the states is −10.58 eV, and the next band begins 2.45 eV above that.", "The remaining notes are on the crystal's structure and ground state.", "The crystal's relaxation moved far from the starting structure.", "The crystal's relaxation began in space group R-3m with 18 atoms in the primitive cell, and didn't keep that symmetry.", "The magnetic order is undecided, since the lowest states are too close to rank with confidence.", "In r²SCAN, a gap as narrow as this crystal's is often half the real one, or less."]}, "run_times": {"this_property": ["Our DFT code, r²SCAN single point with density of states (18 atoms, 5×5×5 k-mesh, 720-point k-mesh for the density of states, spin-polarised): 6.5 min on 16 vCPUs (Intel Xeon)."]}}